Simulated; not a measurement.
{"formula": "Ba8Fe8O21", "space_group": "P1", "property": "effective masses", "method": {"name": "r²SCAN+U without spin–orbit coupling or phonons, as the bare bands' conductivity masses, averaged over each edge's carriers at 300 K", "program": "The DFT code and BoltzTraP2 26.3.1"}, "notes": ["A carrier's mass is the harmonic mean over directions.", "The distance to the next band is the least at one k-point, among the states within 0.1 eV of the edge.", "A density-of-states mass is that of one band with both spins which would hold as many carriers.", "The moments are held in their order, which a real crystal may have lost at 300 K. Another order, even of nearly the same energy, can halve or double a heavy mass.", "Values are capped at 50 mₑ. A heavier mass is only rough, and the interpolation's noise can make it far too light.", "These masses can depend strongly on the U, and with the same U two codes differed by a quarter in one of our tests. Real carriers in such a crystal may hop as small polarons, which are left out.", "Coordinates of k are in the reciprocal axes of the conventional cell.", "The remaining notes are on the crystal's structure and ground state.", "In our tests on oxides, the gap in r²SCAN with a U missed measured ones by 0.5 eV on average, and was about as often too wide as too narrow.", "r²SCAN+U can choose the wrong magnetic order, or give one to a crystal that really has none."], "caution": "Some of these results are doubtful; see the notes after them.", "values": {"electron_mass_mₑ": 4.1, "electron_masses_by_direction_mₑ": {"at 10° from a": 1.6, "at 13° from the normal to the ac plane": 8.5, "normal to the ab plane": "over 50"}, "electron_density_of_states_mass_mₑ": 4.3, "effective_density_of_conduction_states_at_300_K_per_cm3": 2.3e+20, "conduction_bottom_at": "zone-boundary point k = (0.5, 0, 0)", "distance_to_the_next_conduction_band_of_its_spin_eV": 1.16, "distance_to_the_conduction_bottom_of_the_other_spin_eV": 0.04, "hole_mass_mₑ": 1.6, "hole_masses_by_direction_mₑ": {"at 9° from a": 0.65, "at 13° from the normal to the ac plane": 3.1, "normal to the ab plane": "over 50"}, "hole_density_of_states_mass_mₑ": 1.3, "effective_density_of_valence_states_at_300_K_per_cm3": 3.7e+19, "valence_top_at": "zone-boundary point k = (0, 0, 0.5)", "distance_to_the_next_valence_band_of_its_spin_eV": 0.08, "distance_to_the_valence_top_of_the_other_spin_eV": 0.16}, "structure": {"cell": {"a": 5.707, "b": 5.734, "c": 18.925, "alpha": 81.76, "beta": 88.41, "gamma": 60.37}, "sites": [["Ba", "1a", 0, 0, 0], ["Ba", "1a", 0.0742, 0.777, 0.3661], ["Ba", "1a", 0.2242, 0.5121, 0.7516], ["Ba", "1a", 0.3641, 0.2564, 0.1219], ["Ba", "1a", 0.4435, 0.0304, 0.4864], ["Ba", "1a", 0.63, 0.746, 0.8756], ["Ba", "1a", 0.7194, 0.5178, 0.2439], ["Ba", "1a", 0.8022, 0.2912, 0.6109], ["Fe", "1a", 0.0642, 0.8436, 0.1882], ["Fe", "1a", 0.1648, 0.6377, 0.549], ["Fe", "1a", 0.3067, 0.3841, 0.9384], ["Fe", "1a", 0.3889, 0.147, 0.3088], ["Fe", "1a", 0.3979, 0.961, 0.6748], ["Fe", "1a", 0.6567, 0.6759, 0.05], ["Fe", "1a", 0.7415, 0.4169, 0.4187], ["Fe", "1a", 0.9647, 0.1057, 0.8286], ["O", "1a", 0.0835, 0.2618, 0.3733], ["O", "1a", 0.111, 0.0719, 0.7375], ["O", "1a", 0.1229, 0.2659, 0.8727], ["O", "1a", 0.1228, 0.7501, 0.8768], ["O", "1a", 0.2079, 0.0157, 0.2357], ["O", "1a", 0.229, 0.4953, 0.2463], ["O", "1a", 0.3186, 0.294, 0.6184], ["O", "1a", 0.3205, 0.7585, 0.6186], ["O", "1a", 0.358, 0.7586, 0.1207], ["O", "1a", 0.4709, 0.5161, 0.4906], ["O", "1a", 0.5015, 0.0133, 0.9921], ["O", "1a", 0.5116, 0.4961, 0.9994], ["O", "1a", 0.5846, 0.7715, 0.3628], ["O", "1a", 0.5883, 0.258, 0.3673], ["O", "1a", 0.6116, 0.2719, 0.8558], ["O", "1a", 0.7168, 0.7755, 0.7246], ["O", "1a", 0.7468, 0.0211, 0.233], ["O", "1a", 0.8711, 0.7647, 0.1213], ["O", "1a", 0.9583, 0.5344, 0.5064], ["O", "1a", 0.9581, 0.9851, 0.5085], ["O", "1a", 0.9953, 0.4882, 0.0051]], "relaxed_in": "r²SCAN+U (U = 2.5 eV on Fe)", "starting_structure": "a calculated one from the Materials Project"}, "ground_state": {"method": "r²SCAN+U", "program": "dft", "energy_above_hull_meV_per_atom": 22, "magnetic_order": "ferrimagnetic"}, "notes_on_the_results": {"notes": ["Electrons, whose edge lies at the zone-boundary point k = (0.5, 0, 0): 1.64 mₑ at 10° from a, 8.46 at 13° from the normal to the ac plane and 16000 normal to the ab plane, with a harmonic mean of 4.13. Their density-of-states mass, that of one band with both spins which would hold as many carriers as all their valleys do, is 4.33 mₑ. At the edge's own wavevector, the next band of its spin lies 1.29 eV higher. Among the states within 0.1 eV of the edge, that vertical distance falls to about 1.16 eV. The other spin's edge lies about 0.04 eV higher.", "Holes, whose edge lies at the zone-boundary point k = (0, 0, 0.5): 0.65 mₑ at 9° from a, 3.13 at 13° from the normal to the ac plane and 81 normal to the ab plane, with a harmonic mean of 1.61. Their density-of-states mass, that of one band with both spins which would hold as many carriers as all their valleys do, is 1.28 mₑ. At the edge's own wavevector, the next band of its spin lies 0.15 eV lower. Among the states within 0.1 eV of the edge, that vertical distance falls to about 0.08 eV. The other spin's edge lies about 0.16 eV lower.", "The gap of these bands, 0.60 eV, is well under HSE06's, 1.37, but HSE06 can overstate the gaps of such compounds, so either may be the nearer.", "The real crystal may be a metal, without these band edges.", "The remaining notes are on the crystal's structure and ground state.", "The crystal's relaxation moved far from the starting structure.", "The crystal's relaxation began in space group P-1 with 37 atoms in the primitive cell, and didn't keep that symmetry."], "on_the_method": {"known_error": "We have no test on magnets or on bands as narrow as its electrons', whose masses depend strongly on the functional and the U, and whose real carriers often hop as small polarons."}}, "run_times": {"this_property": ["r²SCAN+U single point with band energies, 5 runs (37 atoms, 84 k-points, spin-polarised): from 2.0 min (bands at 58 k-points) to 9.6 min (bands at 320 k-points) on 16 vCPUs (AMD EPYC), summing to 32 min.", "BoltzTraP2, band interpolation and Boltzmann transport (37 atoms, 10 bands, 541 irreducible k-points): 8 s on 4 vCPUs (AMD EPYC).", "Together these used 8.6 vCPU-hours."]}}